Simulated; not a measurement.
{"material": "amorphous SiO₂/largely crystalline HfO₂ with an oxide layer of 50% Ge and 50% Lu, at 10.9×10¹⁴ cations/cm²", "family": "thinner and thicker dipole layers between amorphous silica and largely crystalline hafnia", "design": {"dopant": "Ge", "codopant": "Lu", "share": 50, "cations": 12}, "added_cations_1e14_per_cm2": {"Ge": 5.44, "Lu": 5.44}, "method": "Learned potentials made this structure. NEP89 quenched the two films, and PET-MAD relaxed them, and then, with every mass set to 25 u, melted the middle of the stack at 5000 K, held it at 3200 K for 4.5 ps, cooled it to 1400 K in 9 ps and then to 100 K, and relaxed it. r²SCAN at 500 eV (PAW, Γ point, dipole correction) then relaxed it for up to 12 steps, towards 0.12 eV/Å. Atoms tagged 0 stayed where the potentials put them, and those tagged 2 moved as one body. The undoped stacks' and crystalline oxides' values were calculated beforehand in the DFT code, with the same PAW files. A threshold shift is the vacuum step of a blank, which is the same stack with a layer of HfO₂, less this stack's. The blank's layer has as many cations as this one. What HSE06 adds to the blank is taken from a blank with eight. No cell was tested for whether bonds still join the silica to the hafnia.", "check_against_measurements": "At this dose the method failed its check. With La, Al and Y, mean shifts from the blank were 0.37 V off, where predicting no shift gives 0.29, though the three came out in the measured order. From the stack with no layer, which wasn't the check's zero, they were 0.20 V off. The measured values were interpolated or scaled from other doses, and the other elements and quantities are unchecked at this one. No measured shift was compared for Ge. No measured shift was compared for Lu.", "limits": "There is no silicon channel, gate metal or fixed charge, and the layer was put at the interface by hand. The potentials have no explicit long-range electrostatics. PET-MAD's energies favour large dipoles more than r²SCAN's do, so it probably exaggerates differences between layers. The slab's free faces can set its gap. The melt's height is fixed by an assumed volume for each oxide, which the added thickness mostly repeats.", "note": "This is one small glass. Its step scatters from glass to glass by 0.6 to 1.2 V, depending on the layer, so only the mean of many is a prediction. A state's shares are as the DFT code divides it among the atoms, and another division would give other shares.", "zero_of_the_shifts": "The blank only adds HfO₂ to HfO₂, which should shift nothing, yet its vacuum step lies 0.41 ± 0.05 V from that of the stack with no layer, for an unknown cause. So the zero of these shifts is unsure by about that much, and those from the blank were mostly more negative than the measured ones. This layer's mean shift is negative from the blank and positive from the stack with no layer, so the calculation doesn't show which way it moves a threshold.", "threshold_shift_of_all_cells_V": {"mean": -0.181, "standard_error": 0.082, "cells": 127, "mean_from_the_stack_with_no_layer": 0.219}, "r2SCAN": {"vacuum_step_hafnia_less_silica_eV": -0.856, "slab_gap_eV": 3.752, "highest_filled_state_shares": {"O": 0.91, "Si": 0.0, "Hf": 0.04, "Ge": 0.0, "Lu": 0.04}, "lowest_empty_state_shares": {"O": 0.63, "Si": 0.03, "Hf": 0.04, "Ge": 0.26, "Lu": 0.04}, "threshold_shift_V": -0.38, "largest_force_left_eV_per_angstrom": 0.119, "dopants": {"Ge": {"effective_coordination_number": 4.12, "oxygen_bond_angstrom": 1.76, "share_of_its_oxygens_on_Si": 0.27, "share_of_its_oxygens_on_Hf": 0.5}, "Lu": {"effective_coordination_number": 5.43, "oxygen_bond_angstrom": 2.225, "share_of_its_oxygens_on_Si": 0.14, "share_of_its_oxygens_on_Hf": 0.79}}, "Si_O_Si_bridges": 43, "oxygens_on_one_Si": 10, "O_O_bonds": 0}, "structure_from_the_learned_potentials": {"cell_angstrom": [10.5, 10.5, 31.0], "elements": "O Si O O Si Si O O O O O Si O Si O Si O O Si O O O O Si Si O Si O Si O Si O O O Si Si O O Si O O O Si O Si O Si Si Si O O O Si Si O O O Si O O O O O O O Si O O O O O O O O O Hf Hf O O O O O O O O Hf O O O O O O O Hf O O O O O O Hf Hf O O O O Hf O Hf Hf O O O Hf Hf O O O O Hf O O O Hf O Hf O O O Hf Hf Hf O Hf O Hf O Hf Hf Hf Hf O O Hf Ge O O O O O O Ge O O Lu Lu O Lu Lu O Ge O O O O O Ge Lu Lu O O Ge O O O O Ge", "tags": "100000110010011000101101101111001010101110010001001100001110001000001010212211122222122112221212211112211111122111121221112122222222221111221111111111111111111111111111111111111", "positions_angstrom": [[8.556, 9.271, 9.898], [5.124, 1.172, 6.507], [5.323, 3.706, 8.845], [8.865, 1.651, 6.21], [7.66, 2.62, 6.729], [10.136, 1.412, 7.18], [7.765, 2.469, 12.76], [3.75, 0.476, 10.703], [8.237, 4.099, 6.476], [4.528, 6.225, 8.851], [10.356, 10.41, 12.728], [8.641, 9.618, 8.337], [7.549, 8.554, 5.485], [3.497, 1.017, 12.226], [1.04, 6.86, 15.038], [0.167, 6.698, 8.871], [8.772, 8.165, 7.635], [3.753, 8.69, 9.312], [2.872, 10.0, 9.717], [9.89, 0.076, 8.058], [9.665, 4.263, 10.566], [4.798, 1.061, 13.167], [0.75, 8.021, 8.075], [0.136, 7.212, 13.73], [1.175, 9.667, 12.209], [2.434, 0.303, 8.37], [7.313, 9.013, 10.897], [7.643, 8.03, 12.141], [2.185, 3.496, 11.108], [3.25, 4.186, 10.136], [5.025, 7.752, 8.895], [9.002, 6.321, 5.666], [6.296, 2.071, 10.601], [10.246, 2.674, 8.208], [8.36, 4.462, 16.86], [6.013, 2.256, 9.042], [7.506, 9.955, 14.511], [3.163, 4.462, 7.447], [10.063, 2.806, 9.873], [1.415, 4.76, 11.772], [7.191, 10.493, 11.613], [3.552, 1.296, 6.126], [1.809, 5.321, 7.145], [2.465, 10.433, 12.919], [9.44, 5.14, 6.695], [1.423, 5.681, 8.698], [2.34, 0.419, 6.761], [10.482, 5.42, 11.403], [8.935, 7.883, 6.026], [7.305, 10.165, 7.612], [1.554, 9.598, 10.617], [9.975, 4.711, 16.864], [4.047, 4.688, 8.839], [1.264, 8.144, 6.526], [5.156, 1.198, 8.145], [0.493, 4.634, 6.425], [6.152, 8.244, 10.025], [7.617, 1.567, 11.404], [8.976, 1.761, 10.514], [9.471, 5.82, 8.172], [0.996, 1.225, 6.355], [10.416, 8.448, 5.622], [10.004, 5.966, 12.873], [2.024, 6.709, 6.279], [6.22, 2.295, 6.017], [6.49, 9.203, 6.564], [7.465, 2.416, 8.333], [5.609, 8.139, 7.419], [10.426, 6.767, 10.463], [2.268, 9.375, 6.238], [1.083, 2.538, 10.384], [5.518, 10.246, 5.829], [4.334, 4.942, 25.465], [0.2, 4.92, 21.94], [6.818, 10.191, 23.697], [8.293, 3.191, 25.084], [4.245, 6.596, 18.025], [3.937, 6.55, 15.681], [3.21, 4.868, 21.004], [1.569, 3.188, 23.698], [4.336, 8.44, 25.462], [6.816, 3.192, 23.702], [9.541, 3.2, 23.497], [4.337, 1.441, 25.462], [4.402, 9.274, 14.902], [5.704, 4.942, 23.992], [4.294, 10.193, 23.505], [5.644, 5.053, 21.746], [2.298, 5.831, 17.459], [1.569, 6.688, 23.701], [1.894, 1.436, 25.512], [9.588, 1.443, 25.45], [6.853, 1.997, 15.322], [0.455, 4.938, 23.984], [5.94, 3.181, 19.848], [7.148, 8.442, 25.513], [1.893, 4.936, 25.514], [0.142, 10.298, 19.565], [5.14, 1.37, 21.885], [4.974, 10.007, 19.551], [9.695, 3.213, 21.341], [0.458, 8.437, 23.981], [4.29, 6.693, 23.506], [8.73, 1.725, 20.183], [0.799, 8.306, 18.257], [0.316, 6.332, 19.82], [5.676, 0.531, 14.813], [9.723, 1.035, 17.491], [4.224, 6.734, 21.346], [0.459, 1.437, 23.981], [7.149, 1.44, 25.512], [2.908, 8.264, 21.721], [5.443, 8.412, 21.883], [9.492, 10.332, 21.311], [0.815, 3.106, 16.082], [1.894, 8.439, 25.512], [5.564, 6.86, 19.695], [6.818, 6.691, 23.702], [1.571, 10.188, 23.696], [1.66, 1.461, 19.343], [3.394, 2.322, 19.874], [0.58, 3.169, 19.959], [9.587, 4.943, 25.458], [4.553, 3.268, 21.292], [9.589, 8.44, 25.453], [8.294, 6.689, 25.085], [4.289, 3.196, 23.507], [9.541, 6.692, 23.496], [7.147, 4.941, 25.515], [3.039, 3.187, 25.091], [8.295, 10.189, 25.082], [5.706, 1.44, 23.99], [9.544, 10.192, 23.496], [3.041, 10.187, 25.088], [0.017, 8.446, 21.616], [6.651, 5.072, 19.563], [0.124, 1.448, 21.929], [1.577, 8.568, 20.193], [3.041, 6.687, 25.091], [5.707, 8.441, 23.99], [4.252, 10.031, 21.413], [8.364, 4.693, 20.79], [7.784, 9.723, 20.858], [9.468, 6.449, 21.312], [7.965, 2.951, 14.45], [6.942, 0.588, 18.243], [1.084, 8.137, 12.8], [6.508, 7.282, 14.535], [0.487, 9.676, 16.113], [1.721, 2.971, 17.789], [2.037, 4.281, 15.066], [2.274, 5.846, 15.716], [9.364, 8.019, 14.376], [2.502, 0.345, 17.965], [9.584, 6.877, 18.139], [4.895, 1.343, 18.463], [3.001, 7.091, 19.56], [2.602, 10.446, 15.957], [6.872, 8.897, 19.198], [2.389, 10.414, 20.625], [5.163, 7.839, 15.481], [8.734, 8.848, 17.806], [2.918, 2.534, 12.175], [7.737, 5.664, 17.759], [1.359, 1.425, 15.198], [5.505, 8.012, 17.193], [10.278, 9.734, 17.76], [9.917, 0.34, 14.709], [1.821, 4.798, 19.396], [7.806, 4.488, 15.304], [5.075, 4.908, 18.152], [8.316, 1.595, 18.47], [9.586, 2.482, 14.878], [4.529, 0.994, 16.343], [8.25, 7.116, 19.87], [7.959, 3.184, 17.798], [7.724, 8.347, 13.851]]}, "structure_after_r2SCAN": {"cell_angstrom": [10.5, 10.5, 31.0], "elements": "O Si O O Si Si O O O O O Si O Si O Si O O Si O O O O Si Si O Si O Si O Si O O O Si Si O O Si O O O Si O Si O Si Si Si O O O Si Si O O O Si O O O O O O O Si O O O O O O O O O Hf Hf O O O O O O O O Hf O O O O O O O Hf O O O O O O Hf Hf O O O O Hf O Hf Hf O O O Hf Hf O O O O Hf O O O Hf O Hf O O O Hf Hf Hf O Hf O Hf O Hf Hf Hf Hf O O Hf Ge O O O O O O Ge O O Lu Lu O Lu Lu O Ge O O O O O Ge Lu Lu O O Ge O O O O Ge", "tags": "100000110010011000101101101111001010101110010001001100001110001000001010212211122222122112221212211112211111122111121221112122222222221111221111111111111111111111111111111111111", "positions_angstrom": [[8.568, 9.227, 9.884], [5.124, 1.172, 6.507], [5.323, 3.706, 8.845], [8.865, 1.651, 6.21], [7.66, 2.62, 6.729], [10.136, 1.412, 7.18], [7.774, 2.4, 12.631], [3.689, 0.443, 10.675], [8.237, 4.099, 6.476], [4.528, 6.225, 8.851], [10.264, 10.177, 12.684], [8.641, 9.618, 8.337], [7.549, 8.554, 5.485], [3.446, 0.91, 12.214], [1.067, 6.477, 14.893], [0.167, 6.698, 8.871], [8.772, 8.165, 7.635], [3.753, 8.69, 9.312], [2.828, 9.961, 9.706], [9.89, 0.076, 8.058], [9.645, 4.173, 10.515], [4.764, 0.818, 13.113], [0.75, 8.021, 8.075], [0.156, 7.007, 13.667], [1.12, 9.517, 12.174], [2.434, 0.303, 8.37], [7.339, 8.914, 10.884], [7.674, 7.843, 12.043], [2.194, 3.414, 11.095], [3.247, 4.131, 10.117], [5.025, 7.752, 8.895], [9.002, 6.321, 5.666], [6.295, 1.953, 10.57], [10.246, 2.674, 8.208], [8.231, 3.85, 16.8], [6.013, 2.256, 9.042], [7.416, 9.516, 14.472], [3.163, 4.462, 7.447], [10.067, 2.719, 9.866], [1.403, 4.685, 11.722], [7.203, 10.377, 11.622], [3.552, 1.296, 6.126], [1.809, 5.321, 7.145], [2.403, 10.313, 12.867], [9.44, 5.14, 6.695], [1.423, 5.681, 8.698], [2.34, 0.419, 6.761], [10.461, 5.323, 11.342], [8.935, 7.883, 6.026], [7.305, 10.165, 7.612], [1.516, 9.495, 10.579], [9.85, 4.128, 16.815], [4.047, 4.688, 8.839], [1.264, 8.144, 6.526], [5.156, 1.198, 8.145], [0.493, 4.634, 6.425], [6.148, 8.207, 10.012], [7.628, 1.437, 11.342], [8.985, 1.639, 10.448], [9.471, 5.82, 8.172], [0.996, 1.225, 6.355], [10.416, 8.448, 5.622], [9.946, 5.819, 12.798], [2.024, 6.709, 6.279], [6.22, 2.295, 6.017], [6.49, 9.203, 6.564], [7.465, 2.416, 8.333], [5.609, 8.139, 7.419], [10.409, 6.71, 10.456], [2.268, 9.375, 6.238], [1.086, 2.451, 10.38], [5.518, 10.246, 5.829], [4.132, 4.118, 25.24], [0.026, 4.102, 21.726], [6.616, 9.366, 23.472], [8.091, 2.367, 24.859], [4.205, 5.85, 17.798], [3.925, 5.991, 15.456], [3.077, 4.085, 20.802], [1.366, 2.363, 23.474], [4.134, 7.615, 25.237], [6.613, 2.368, 23.477], [9.339, 2.375, 23.272], [4.134, 0.616, 25.237], [4.418, 8.764, 14.751], [5.501, 4.118, 23.767], [4.092, 9.369, 23.28], [5.507, 4.223, 21.506], [2.248, 5.15, 17.197], [1.366, 5.863, 23.476], [1.692, 0.611, 25.287], [9.386, 0.619, 25.226], [6.834, 1.528, 15.13], [0.253, 4.114, 23.759], [5.743, 2.318, 19.636], [6.946, 7.618, 25.288], [1.691, 4.111, 25.289], [-0.009, 9.532, 19.305], [4.964, 0.551, 21.67], [4.838, 9.21, 19.344], [9.528, 2.426, 21.098], [0.256, 7.613, 23.756], [4.088, 5.869, 23.281], [8.588, 0.992, 19.891], [0.712, 7.565, 18.003], [0.288, 5.628, 19.664], [5.608, 0.099, 14.708], [9.51, 0.278, 17.21], [4.092, 5.937, 21.112], [0.256, 0.613, 23.756], [6.947, 0.616, 25.287], [2.749, 7.439, 21.498], [5.288, 7.6, 21.657], [9.345, 9.521, 21.076], [0.763, 2.656, 15.906], [1.692, 7.615, 25.287], [5.496, 6.056, 19.486], [6.615, 5.866, 23.477], [1.369, 9.364, 23.471], [1.494, 0.693, 19.174], [3.19, 1.55, 19.75], [0.456, 2.417, 19.763], [9.385, 4.119, 25.233], [4.372, 2.452, 21.114], [9.386, 7.615, 25.228], [8.092, 5.865, 24.86], [4.086, 2.372, 23.282], [9.339, 5.868, 23.272], [6.944, 4.116, 25.29], [2.837, 2.362, 24.866], [8.093, 9.365, 24.857], [5.504, 0.616, 23.765], [9.342, 9.367, 23.272], [2.839, 9.363, 24.863], [-0.118, 7.669, 21.428], [6.46, 4.196, 19.403], [-0.053, 0.648, 21.684], [1.442, 7.721, 19.971], [2.838, 5.863, 24.866], [5.504, 7.617, 23.765], [4.091, 9.215, 21.186], [8.233, 3.961, 20.519], [7.606, 9.079, 20.606], [9.358, 5.684, 21.116], [7.912, 2.587, 14.347], [6.756, -0.143, 17.934], [1.114, 7.981, 12.79], [6.518, 6.796, 14.358], [0.491, 9.12, 15.943], [1.605, 2.328, 17.614], [1.909, 3.817, 14.774], [2.247, 5.343, 15.466], [9.364, 7.779, 14.314], [2.482, -0.273, 17.773], [9.501, 6.164, 17.994], [4.702, 0.603, 18.317], [2.937, 6.32, 19.322], [2.523, 9.954, 15.729], [6.758, 8.133, 18.964], [2.228, 9.596, 20.389], [5.147, 7.304, 15.319], [8.631, 8.102, 17.514], [2.928, 2.456, 12.171], [7.585, 4.996, 17.73], [1.232, 0.949, 15.098], [5.474, 7.329, 17.035], [10.167, 8.989, 17.522], [9.765, -0.11, 14.728], [1.735, 4.031, 19.151], [7.694, 4.057, 15.26], [4.906, 4.106, 17.946], [8.132, 0.858, 18.201], [9.506, 2.073, 14.817], [4.412, 0.529, 16.169], [8.259, 6.541, 19.728], [7.821, 2.511, 17.63], [7.702, 7.95, 13.776]]}, "run_times": ["melt and quench of 2 cells with the learned potential PET-MAD, 64 runs (177 atoms): 4,263 to 6,006 s each on 4 vCPUs (AMD EPYC).", "r²SCAN relaxation, 127 runs (177 atoms): 154 to 1,325 s each on 16 vCPUs (AMD EPYC, Intel Xeon).", "HSE06 single point, 4 runs (177 atoms): 616 to 988 s each on 16 vCPUs (AMD EPYC, Intel Xeon).", "r²SCAN relaxation (177 atoms): 655 s on 16 vCPUs (Intel Xeon)."]}